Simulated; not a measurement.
{"material": "amorphous Al₀.₈Mg₀.₂O₁.₄ on monolayer MoSe₂", "family": "amorphous insulators on monolayer channels", "design": {"channel": "MoSe2", "host": "Al", "guest": "Mg", "share": 0.2, "nitrogen": 0}, "what": "one periodic stack of amorphous Al₀.₈Mg₀.₂O₁.₄ and monolayer MoSe₂, with two interfaces", "formula": "Al48Mg12Mo12H8O88Se24", "method": "A stack is periodic, with one perfect trigonal prismatic sheet of 12 formula units between the two faces of a film of the insulator. The film was melted and quenched alone by the learned potential PET-MAD, with every mass set to 25 u, and four hydrogens on each face, which extra anions balance (two H₂O in an oxide). Restraints kept it within 21 Å, the anions apart, and each hydrogen on an anion near its face. That potential, with D3's dispersion, laid the sheet on the film and set the stack's height. Then r²SCAN+rVV10 relaxed its atoms for up to about eight steps at Γ, and r²SCAN at one other k-point lined up the sheet and the film's middle by the potentials at their atoms. The insulator's edges are medians over 6 cells of the glass alone, which PET-MAD quenched and r²SCAN relaxed. They are from PBE0 with 1/ε∞ of exact exchange, in one snapshot of PET-MAD's zero-point and 300 K vibrations. The sheet is cut from the 2H crystal, as r²SCAN+rVV10 relaxes that. Its edges are the free sheet's in HSE06, each moved as spin–orbit coupling moves r²SCAN's. The code is our DFT code, but for the crystal, the spin–orbit shifts and the glass's ε∞, which are VASP's.", "check_against_measurements": {"summary": "This method failed its check, against 20 barriers for holes by photoemission on MoS₂ and WS₂ of one or more layers. A change of insulator was 1.31 eV off (root mean square), where 0.5 was allowed and predicting no change gives 1.28. The values were 1.0 eV off, and the worst, one each of TiO₂ and ZnO, 2.5 eV. Three changes of channel on silica were 0.95 eV off, against 0.57. Six conduction edges by internal photoemission were from 0.4 eV too low to 1.4 eV too high. These figures are from before hydrogen was tethered to the anions in the melt. The channel's gap, which the barrier for electrons subtracts, is unchecked, as are the density, the permittivity and the bonds.", "properties": {}}, "caveats": ["The barriers rest on the dipoles of the film's faces, which the potential and the assumed amount of hydrogen set, and the standard errors leave that out. The potential feels no long-range field, and nothing keeps a film unpolarised. So a stack's barriers are for the film's middle, between faces whose own can differ by 2 eV. An insulator that is grown on a sheet may meet it quite differently, and its screening of the sheet's gap isn't included.", "A stack has a gap if r²SCAN gives it over 0.3 eV at its one k-point. The others are averaged in, and the mean is unsound if they are the majority.", "By our own rule, a cell is partly crystallised if its cations' strongest Bragg peak is over half a perfect crystal's. Glassy ones have 0.15 to 0.4 of it, and some lie between.", "The hybrid's gaps of these glasses can miss those of real films by about 2 eV either way. Silica's is 9.9 eV against a measured 8.9 (Afanas'ev and Stesmans, 2000).", "The quick quench leaves defects in some films, such as molecules of water, or silicon with under four anions."], "this_stack": {"electron_barrier_ev": 2.157, "hole_barrier_ev": 3.026, "r2scan_gap_at_one_k_point_ev": 1.998}, "mean_of_all_stacks": {"electron_barrier_ev": 2.07, "hole_barrier_ev": 3.113, "percent_with_a_gap": 100.0}, "partly_crystallised": false, "strongest_bragg_peak_of_the_cations": 0.225, "closest_pair_across_without_hydrogen": {"atoms": "Se–O", "angstrom": 3.07}, "hydrogens_on_no_anion": 0, "oxygens_with_two_or_more_hydrogens": 0, "quench_ps": 14.1, "structure_from_learned_potential": {"lattice_angstrom": [[11.46, 0.0, 0.0], [-5.73, 9.924, 0.0], [0.0, 0.0, 25.635]], "sites_fractional": [["Mo", 0.1468, 0.6658, 0.0684], ["Se", 0.8137, 0.3338, 0.0042], ["Se", 0.812, 0.3308, 0.1335], ["Mo", 0.3132, 0.0003, 0.0679], ["Se", 0.9789, 0.6653, 0.0045], ["Se", 0.9807, 0.6661, 0.1336], ["Mo", 0.1466, 0.1652, 0.0691], ["Se", 0.8132, 0.8311, 0.004], ["Se", 0.8128, 0.8334, 0.1335], ["Mo", 0.3127, 0.4986, 0.069], ["Se", 0.9803, 0.1662, 0.0043], ["Se", 0.9772, 0.1647, 0.1324], ["Mo", 0.4799, 0.8317, 0.0665], ["Se", 0.1469, 0.4991, 0.0041], ["Se", 0.1462, 0.4992, 0.1335], ["Mo", 0.4785, 0.3316, 0.07], ["Se", 0.1452, 0.9988, 0.004], ["Se", 0.1475, 0.9991, 0.1332], ["Mo", 0.6463, 0.6661, 0.0691], ["Se", 0.3133, 0.332, 0.0048], ["Se", 0.3117, 0.3322, 0.1343], ["Mo", 0.8118, 0.9978, 0.068], ["Se", 0.4795, 0.6629, 0.0034], ["Se", 0.479, 0.6671, 0.1327], ["Mo", 0.6457, 0.1655, 0.068], ["Se", 0.3117, 0.8322, 0.003], ["Se", 0.3171, 0.8351, 0.1308], ["Mo", 0.8134, 0.499, 0.0696], ["Se", 0.4797, 0.1675, 0.0038], ["Se", 0.4799, 0.1651, 0.1331], ["Mo", 0.9801, 0.8327, 0.0691], ["Se", 0.6451, 0.4978, 0.0062], ["Se", 0.6464, 0.4997, 0.1341], ["Mo", 0.9797, 0.3332, 0.0688], ["Se", 0.6472, 0.9998, 0.0026], ["Se", 0.6436, 0.9972, 0.131], ["O", 0.1902, 0.8405, 0.7715], ["Mg", 0.1415, 0.6415, 0.3089], ["Al", 0.5507, 0.5146, 0.6544], ["O", 0.2368, 0.3781, 0.7551], ["O", 0.8159, 0.3289, 0.4977], ["Al", 0.7706, 0.5764, 0.8314], ["Al", 0.0913, 0.17, 0.6187], ["Al", 0.3282, 0.3126, 0.7201], ["Al", 0.2914, 0.5468, 0.3896], ["O", 0.7131, 0.5825, 0.6852], ["O", 0.4901, 0.4249, 0.338], ["O", 0.187, 0.3867, 0.3628], ["Al", 0.0683, 0.2246, 0.7238], ["O", 0.9726, 0.5553, 0.561], ["O", 0.6158, 0.0011, 0.3428], ["O", 0.9046, 0.9083, 0.474], ["O", 0.7076, 0.449, 0.7806], ["Al", 0.0976, 0.4334, 0.6007], ["O", 0.5557, 0.668, 0.635], ["O", 0.7987, 0.615, 0.5129], ["O", 0.7479, 0.8016, 0.5463], ["O", 0.7991, 0.1729, 0.4121], ["O", 0.9914, 0.0283, 0.2482], ["O", 0.1568, 0.5015, 0.5369], ["Al", 0.0845, 0.9306, 0.6016], ["O", 0.8337, 0.7119, 0.4132], ["Al", 0.3611, 0.5586, 0.7551], ["Al", 0.1321, 0.7207, 0.4048], ["O", 0.4309, 0.8272, 0.8221], ["O", 0.6689, 0.1989, 0.5773], ["Al", 0.6277, 0.4612, 0.5323], ["Al", 0.106, 0.5155, 0.715], ["O", 0.461, 0.6632, 0.3611], ["O", 0.4014, 0.1522, 0.3259], ["O", 0.9536, 0.7993, 0.7344], ["Al", 0.5726, 0.7736, 0.4099], ["O", 0.8012, 0.0743, 0.5224], ["O", 0.4465, 0.5978, 0.8189], ["O", 0.7172, 0.2114, 0.6971], ["Mg", 0.4312, 0.9524, 0.3877], ["O", 0.1227, 0.3011, 0.577], ["Al", 0.8488, 0.7527, 0.6781], ["Al", 0.2496, 0.9119, 0.5029], ["Al", 0.6085, 0.9958, 0.273], ["O", 0.9278, 0.764, 0.6189], ["Al", 0.765, 0.7342, 0.479], ["O", 0.201, 0.6258, 0.384], ["O", 0.1974, 0.2496, 0.6738], ["Al", 0.1811, 0.3733, 0.5111], ["O", 0.3258, 0.2516, 0.4047], ["O", 0.095, 0.8383, 0.5465], ["Al", 0.0274, 0.7118, 0.7619], ["O", 0.0396, 0.2995, 0.2493], ["O", 0.2547, 0.7548, 0.5105], ["Al", 0.774, 0.0446, 0.3674], ["Al", 0.5445, 0.7816, 0.8028], ["O", 0.9511, 0.6606, 0.8263], ["O", 0.3038, 0.8507, 0.3326], ["Al", 0.8704, 0.2145, 0.4771], ["O", 0.1929, 0.2137, 0.3024], ["Al", 0.4284, 0.8337, 0.5011], ["Al", 0.3353, 0.8219, 0.7684], ["Al", 0.102, 0.6062, 0.5126], ["O", 0.5618, 0.6196, 0.2613], ["Mg", 0.5707, 0.172, 0.498], ["O", 0.481, 0.8193, 0.2642], ["Al", 0.6457, 0.5461, 0.7494], ["O", 0.5182, 0.8102, 0.5499], ["O", 0.0253, 0.6212, 0.4571], ["O", 0.9195, 0.3447, 0.6149], ["O", 0.2437, 0.1329, 0.5954], ["Mg", 0.1515, 0.2498, 0.4135], ["Mg", 0.8594, 0.903, 0.764], ["O", 0.4857, 0.0402, 0.2515], ["Al", 0.5816, 0.7077, 0.567], ["Al", 0.822, 0.3695, 0.5662], ["Al", 0.443, 0.6623, 0.2912], ["Al", 0.6879, 0.2254, 0.3823], ["O", 0.2557, 0.0684, 0.4939], ["O", 0.9817, 0.5605, 0.7296], ["O", 0.4994, 0.2715, 0.5414], ["O", 0.1751, 0.5225, 0.655], ["O", 0.7659, 0.5789, 0.3043], ["Al", 0.3223, 0.2037, 0.5351], ["O", 0.4684, 0.1137, 0.6428], ["Al", 0.0367, 0.0508, 0.3195], ["O", 0.9832, 0.3332, 0.7257], ["O", 0.0329, 0.0765, 0.7582], ["Al", 0.9149, 0.1352, 0.2552], ["O", 0.2499, 0.6284, 0.7529], ["Al", 0.9097, 0.9003, 0.4043], ["O", 0.9113, 0.1032, 0.3253], ["O", 0.0442, 0.2682, 0.47], ["Al", 0.3538, 0.8747, 0.2694], ["Al", 0.9338, 0.6842, 0.5611], ["Al", 0.5569, 0.054, 0.6828], ["O", 0.578, 0.441, 0.4652], ["O", 0.0687, 0.056, 0.3922], ["O", 0.2798, 0.5381, 0.2796], ["O", 0.5658, 0.349, 0.248], ["O", 0.4762, 0.4801, 0.7232], ["O", 0.5313, 0.5419, 0.5472], ["O", 0.1638, 0.9634, 0.6631], ["O", 0.2329, 0.8876, 0.4305], ["O", 0.4806, 0.3439, 0.6412], ["Mg", 0.8344, 0.5328, 0.4441], ["O", 0.9836, 0.4809, 0.2842], ["O", 0.5934, 0.6762, 0.4589], ["O", 0.3134, 0.3375, 0.5081], ["Mg", 0.5346, 0.3365, 0.4019], ["O", 0.7514, 0.0596, 0.2376], ["O", 0.7161, 0.6733, 0.7962], ["Al", 0.3444, 0.2647, 0.3361], ["Al", 0.8808, 0.7045, 0.3445], ["O", 0.7122, 0.4348, 0.5865], ["O", 0.3326, 0.1647, 0.7263], ["O", 0.7166, 0.9085, 0.8088], ["O", 0.4872, 0.8492, 0.4373], ["O", 0.5391, 0.1538, 0.4204], ["Mg", 0.6301, 0.0097, 0.5726], ["Al", 0.5977, 0.4889, 0.2846], ["Al", 0.6094, 0.8129, 0.6792], ["O", 0.7412, 0.5359, 0.8952], ["O", 0.9338, 0.8732, 0.3342], ["O", 0.4398, 0.9888, 0.5184], ["Al", 0.8705, 0.2367, 0.6697], ["O", 0.1997, 0.7572, 0.2419], ["O", 0.955, 0.1481, 0.6637], ["O", 0.0161, 0.681, 0.3532], ["O", 0.7468, 0.8942, 0.3956], ["Mg", 0.2404, 0.0607, 0.4183], ["O", 0.5131, 0.725, 0.7355], ["O", 0.7734, 0.8488, 0.6937], ["O", 0.9945, 0.0161, 0.582], ["Al", 0.8723, 0.9704, 0.5326], ["O", 0.6169, 0.956, 0.6482], ["Mg", 0.8105, 0.3848, 0.7399], ["Mg", 0.1503, 0.9897, 0.7396], ["O", 0.3187, 0.5107, 0.4543], ["O", 0.6841, 0.2415, 0.3129], ["Al", 0.3197, 0.1199, 0.6578], ["Al", 0.5302, 0.2009, 0.28], ["Al", 0.4578, 0.4978, 0.4786], ["O", 0.7438, 0.3994, 0.3907], ["Al", 0.1699, 0.3664, 0.2943], ["Al", 0.567, 0.2656, 0.6055], ["O", 0.4463, 0.942, 0.7258], ["Mg", 0.8178, 0.4387, 0.3151], ["H", 0.6173, 0.679, 0.2338], ["H", 0.0627, 0.0547, 0.2231], ["H", 0.9909, 0.4147, 0.2627], ["H", 0.1883, 0.7136, 0.2088], ["H", 0.0048, 0.6803, 0.8573], ["H", 0.7248, 0.9902, 0.8228], ["H", 0.6763, 0.4502, 0.909], ["H", 0.3896, 0.5763, 0.8492]]}, "structure_after_r2scan": {"lattice_angstrom": [[11.46, 0.0, 0.0], [-5.73, 9.924, 0.0], [0.0, 0.0, 25.635]], "sites_fractional": [["Mo", 0.1005, 0.6554, 0.0687], ["Se", 0.768, 0.3231, 0.0043], ["Se", 0.7669, 0.3209, 0.1345], ["Mo", 0.2685, 0.9899, 0.0677], ["Se", 0.9334, 0.6547, 0.0043], ["Se", 0.9349, 0.6557, 0.1344], ["Mo", 0.1008, 0.1557, 0.0689], ["Se", 0.767, 0.8209, 0.004], ["Se", 0.767, 0.8223, 0.1341], ["Mo", 0.2669, 0.4884, 0.0692], ["Se", 0.9339, 0.1559, 0.0042], ["Se", 0.9326, 0.1539, 0.133], ["Mo", 0.4346, 0.822, 0.0671], ["Se", 0.1003, 0.4882, 0.0043], ["Se", 0.1008, 0.4893, 0.1342], ["Mo", 0.4329, 0.3213, 0.0697], ["Se", 0.0996, 0.9884, 0.0039], ["Se", 0.1025, 0.9884, 0.1327], ["Mo", 0.6004, 0.6556, 0.0691], ["Se", 0.2674, 0.322, 0.0044], ["Se", 0.2663, 0.322, 0.1346], ["Mo", 0.7664, 0.9878, 0.0684], ["Se", 0.4338, 0.6535, 0.0035], ["Se", 0.4334, 0.6566, 0.1334], ["Mo", 0.6009, 0.1557, 0.0687], ["Se", 0.2665, 0.8217, 0.0029], ["Se", 0.2704, 0.8243, 0.1314], ["Mo", 0.768, 0.4885, 0.0696], ["Se", 0.4352, 0.1574, 0.0037], ["Se", 0.4339, 0.1545, 0.1338], ["Mo", 0.9334, 0.8211, 0.0691], ["Se", 0.5996, 0.4876, 0.0057], ["Se", 0.6006, 0.489, 0.1342], ["Mo", 0.9337, 0.3224, 0.0693], ["Se", 0.6016, 0.9899, 0.003], ["Se", 0.599, 0.9871, 0.1326], ["O", 0.2027, 0.8459, 0.7722], ["Mg", 0.1196, 0.6067, 0.306], ["Al", 0.5655, 0.5189, 0.6549], ["O", 0.2498, 0.3845, 0.7558], ["O", 0.8238, 0.3241, 0.4976], ["Al", 0.7815, 0.5759, 0.833], ["Al", 0.1069, 0.1769, 0.6184], ["Al", 0.3401, 0.3178, 0.7212], ["Al", 0.2967, 0.5413, 0.3874], ["O", 0.7269, 0.5865, 0.6863], ["O", 0.4898, 0.4259, 0.3342], ["O", 0.1898, 0.3798, 0.3609], ["Al", 0.0812, 0.2317, 0.7231], ["O", 0.9855, 0.5602, 0.5564], ["O", 0.6142, 0.9749, 0.3435], ["O", 0.9163, 0.91, 0.4736], ["O", 0.7226, 0.4514, 0.7809], ["Al", 0.1141, 0.4438, 0.5996], ["O", 0.5695, 0.6708, 0.6353], ["O", 0.8133, 0.6188, 0.5095], ["O", 0.7613, 0.8017, 0.546], ["O", 0.8104, 0.1728, 0.4125], ["O", 0.9929, 0.0246, 0.2472], ["O", 0.1703, 0.5073, 0.5352], ["Al", 0.0956, 0.9332, 0.6019], ["O", 0.8459, 0.7156, 0.4113], ["Al", 0.3737, 0.5642, 0.7557], ["Al", 0.1693, 0.7434, 0.3949], ["O", 0.4453, 0.8338, 0.8222], ["O", 0.6864, 0.2062, 0.58], ["Al", 0.6426, 0.4662, 0.5301], ["Al", 0.1207, 0.5239, 0.7143], ["O", 0.4664, 0.6576, 0.3597], ["O", 0.4171, 0.1598, 0.3297], ["O", 0.9655, 0.8042, 0.7352], ["Al", 0.5799, 0.7749, 0.4075], ["O", 0.8112, 0.0731, 0.523], ["O", 0.4573, 0.604, 0.8199], ["O", 0.7321, 0.2159, 0.6971], ["Mg", 0.4537, 0.9679, 0.3924], ["O", 0.135, 0.308, 0.5773], ["Al", 0.8619, 0.7563, 0.6784], ["Al", 0.2652, 0.9176, 0.5047], ["Al", 0.6043, 0.9772, 0.2743], ["O", 0.9396, 0.7656, 0.6189], ["Al", 0.7742, 0.7361, 0.4775], ["O", 0.2092, 0.6209, 0.3747], ["O", 0.2117, 0.2582, 0.6739], ["Al", 0.1923, 0.3766, 0.511], ["O", 0.333, 0.2538, 0.4051], ["O", 0.1072, 0.8436, 0.5466], ["Al", 0.0399, 0.717, 0.7628], ["O", 0.0362, 0.2899, 0.2491], ["O", 0.272, 0.7636, 0.5151], ["Al", 0.7779, 0.0427, 0.367], ["Al", 0.5581, 0.7871, 0.8027], ["O", 0.9627, 0.6623, 0.827], ["O", 0.3064, 0.8644, 0.3427], ["Al", 0.8805, 0.2117, 0.478], ["O", 0.1996, 0.2075, 0.3003], ["Al", 0.4434, 0.8378, 0.5025], ["Al", 0.3486, 0.8288, 0.769], ["Al", 0.1199, 0.6152, 0.5094], ["O", 0.5613, 0.6137, 0.2573], ["Mg", 0.5909, 0.1809, 0.4995], ["O", 0.4677, 0.8057, 0.2668], ["Al", 0.6588, 0.5473, 0.7503], ["O", 0.5326, 0.8131, 0.551], ["O", 0.0581, 0.6354, 0.4512], ["O", 0.9365, 0.3563, 0.6146], ["O", 0.2581, 0.1425, 0.5964], ["Mg", 0.158, 0.2497, 0.414], ["Mg", 0.8748, 0.913, 0.7627], ["O", 0.4849, 0.0309, 0.2571], ["Al", 0.5954, 0.7102, 0.5672], ["Al", 0.8373, 0.3761, 0.5652], ["Al", 0.4401, 0.6495, 0.2901], ["Al", 0.7134, 0.2443, 0.3868], ["O", 0.2725, 0.0749, 0.4961], ["O", 0.9957, 0.5672, 0.7298], ["O", 0.5154, 0.277, 0.5421], ["O", 0.1906, 0.5319, 0.6544], ["O", 0.7738, 0.5884, 0.3018], ["Al", 0.3391, 0.2119, 0.5363], ["O", 0.4816, 0.1188, 0.6428], ["Al", 0.0422, 0.0496, 0.3185], ["O", 0.9977, 0.3408, 0.7247], ["O", 0.0475, 0.0841, 0.7576], ["Al", 0.9104, 0.125, 0.2549], ["O", 0.2634, 0.6348, 0.7532], ["Al", 0.9194, 0.9019, 0.4036], ["O", 0.9152, 0.1007, 0.3249], ["O", 0.054, 0.2672, 0.4711], ["Al", 0.3499, 0.8692, 0.2789], ["Al", 0.9452, 0.6881, 0.5596], ["Al", 0.5702, 0.0593, 0.683], ["O", 0.5833, 0.4413, 0.4643], ["O", 0.0774, 0.0576, 0.3917], ["O", 0.2794, 0.5236, 0.2758], ["O", 0.6088, 0.3536, 0.2568], ["O", 0.4896, 0.4841, 0.7239], ["O", 0.5457, 0.5462, 0.5462], ["O", 0.1768, 0.9686, 0.6631], ["O", 0.2534, 0.897, 0.4336], ["O", 0.4975, 0.3496, 0.6417], ["Mg", 0.8691, 0.556, 0.4364], ["O", 0.9641, 0.4663, 0.2733], ["O", 0.6023, 0.6782, 0.4571], ["O", 0.326, 0.3433, 0.5096], ["Mg", 0.5436, 0.3389, 0.4013], ["O", 0.7454, 0.0401, 0.2375], ["O", 0.7239, 0.6711, 0.7983], ["Al", 0.3492, 0.2639, 0.3366], ["Al", 0.8933, 0.7076, 0.3422], ["O", 0.7287, 0.4433, 0.585], ["O", 0.3444, 0.17, 0.7263], ["O", 0.731, 0.9144, 0.8079], ["O", 0.4939, 0.8471, 0.4378], ["O", 0.5611, 0.1653, 0.4224], ["Mg", 0.6379, 0.0131, 0.5729], ["Al", 0.6058, 0.493, 0.2842], ["Al", 0.6217, 0.8161, 0.679], ["O", 0.755, 0.5293, 0.8964], ["O", 0.943, 0.8753, 0.3332], ["O", 0.4629, 0.9967, 0.5194], ["Al", 0.8847, 0.2439, 0.668], ["O", 0.1964, 0.7524, 0.2507], ["O", 0.9689, 0.1546, 0.6633], ["O", 0.0283, 0.6842, 0.351], ["O", 0.757, 0.8956, 0.3966], ["Mg", 0.2485, 0.0631, 0.4207], ["O", 0.5263, 0.7296, 0.7357], ["O", 0.7861, 0.8525, 0.6934], ["O", 0.0073, 0.0205, 0.5825], ["Al", 0.8846, 0.9709, 0.5327], ["O", 0.6277, 0.959, 0.6489], ["Mg", 0.826, 0.3885, 0.7403], ["Mg", 0.1642, 0.9952, 0.7396], ["O", 0.3245, 0.5079, 0.4523], ["O", 0.6948, 0.2239, 0.3182], ["Al", 0.3336, 0.126, 0.6579], ["Al", 0.5438, 0.1933, 0.2856], ["Al", 0.4675, 0.5011, 0.4781], ["O", 0.7575, 0.4136, 0.387], ["Al", 0.1712, 0.3544, 0.2923], ["Al", 0.5836, 0.2731, 0.6061], ["O", 0.4602, 0.951, 0.7272], ["Mg", 0.7957, 0.424, 0.3021], ["H", 0.6207, 0.6787, 0.2319], ["H", 0.0655, 0.0553, 0.2225], ["H", 0.9787, 0.3966, 0.2575], ["H", 0.1886, 0.718, 0.2159], ["H", 0.0179, 0.6851, 0.8578], ["H", 0.7415, 0.9959, 0.823], ["H", 0.6693, 0.4832, 0.9134], ["H", 0.3991, 0.586, 0.8495]]}, "definitions": "The barrier for holes is the channel's valence edge less the insulator's, and that for electrons is the insulator's conduction edge less the channel's. By our own rule, the glass's valence edge passes over one filled level for every 20 anions, which in oxides usually puts it 0.2 to 0.7 eV under the highest, and with nitrogen can put it further. Its conduction edge passes over up to as many empty levels that are spread over fewer than ten atoms.", "run_times": ["r²SCAN and HSE06 on the channel in our DFT code, 2 runs (3 to 12 atoms): 10 to 58 s each on 16 vCPUs (AMD EPYC).", "melt, quench and vibrations of the glass with PET-MAD, 6 runs (120 atoms): 1,024 to 1,135 s each on 4 vCPUs (Intel Xeon).", "r²SCAN relaxation of the glass in our DFT code, 6 runs (120 atoms): 125 to 513 s each on 16 vCPUs (AMD EPYC, Intel Xeon).", "levels of the glass in our DFT code, once with HSE06 and twice with dielectric-dependent PBE0, 6 runs (120 atoms): 179 to 343 s each on 16 vCPUs (AMD EPYC, Intel Xeon).", "melt and quench of the film with PET-MAD, 16 runs (156 atoms): 2,537 to 3,203 s each on 4 vCPUs (AMD EPYC).", "relaxation of the sheet on the film with PET-MAD and D3, 16 runs (192 atoms): 415 to 857 s each on 4 vCPUs (AMD EPYC).", "r²SCAN+rVV10 relaxation of the stack in our DFT code, 16 runs (192 atoms): 64 to 201 s each on 16 vCPUs (AMD EPYC, Intel Xeon)."]}